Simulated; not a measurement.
{"formula": "Sc5MgPt4", "space_group": "P4/mmm", "property": "relaxed structure and formation energy", "method": {"name": "r²SCAN", "program": "our DFT code", "known_error": "On alloys and other crystals with few anions or none in our tests, it missed measured formation enthalpies by 0.05 eV per atom and volumes by 1.5% on average. Its competing phases and elements may have used any of our builds. Put on one zero, their energies agreed within 0.13 meV per atom in nine of ten, but about one magnetic run in fifty ended in another state."}, "notes": ["A learned potential took the relaxation's first steps, and DFT finished it. No distortion of lower symmetry was looked for, except any that an order of spins or orbitals brings, so the crystal may be unstable against one.", "The values with spin–orbit coupling rest on a further run, with no atom moved. All the others leave it out. In our tests on six compounds, our DFT code and VASP differed by 0.01 eV per atom on average in the coupling's effect on the formation energy.", "The hull is built from a list of measured and predicted phases of these elements, in the same method. Most of those were relaxed by a learned potential and then loosely by DFT, which in a few left the potential's cell as it was.", "In our tests the cohesive energies of 22 transition metals missed by 0.4 eV per atom on average, and a compound carries its elements' errors in proportion.", "The states at the Fermi level are averaged over about 0.1 eV.", "A label such as Sc1 counts that element's sites, in the structure's order.", "The formation energy is relative to hcp Sc (ferromagnetic in r²SCAN, unlike the real metal; the moments lower that metal by about 40 meV per Sc atom), hcp Mg and fcc Pt.", "Our list of phases has no other structure of this formula, so none was compared."], "values": {"formation_energy_eV_per_atom": -1.062, "energy_above_hull_meV_per_atom": 66, "cohesive_energy_eV_per_atom": 5.52, "band_gap_eV": 0.0, "states_at_fermi_level_per_eV_per_atom": 0.56, "unenhanced_sommerfeld_coefficient_mJ_per_K2_per_mol_of_atoms": 1.31, "density_g_per_cm3": 9.2, "volume_Å3_per_atom": 18.57, "magnetic_order": "none", "formation_energy_with_spin_orbit_eV_per_atom": -1.045, "band_gap_with_spin_orbit_eV": 0.0, "states_at_fermi_level_with_spin_orbit_per_eV_per_atom": 0.5, "dimensions_of_bonding": 3, "is_polar": false, "nearest_neighbours_Å": {"Sc–Pt": 2.81, "Sc–Mg": 3.07}, "neighbours": {"Sc1": "8 Pt at 2.85 Å and 6 Sc (2 at 3.10 and 4 at 3.39 Å)", "Sc2": "8 Pt (4 at 2.85 and 4 at 2.88 Å) and 6 Sc (1 at 3.08, 1 at 3.10 and 4 at 3.39 Å)", "Sc3": "4 Pt at 2.81 Å, 4 Mg at 3.07 Å and 5 Sc (1 at 3.08 and 4 at 3.39 Å)", "Mg": "8 Sc at 3.07 Å, 4 Mg at 3.39 Å and 2 Pt at 3.40 Å", "Pt1": "8 Sc at 2.85 Å and 2 Pt at 3.10 and 3.14 Å", "Pt2": "8 Sc (4 at 2.81 and 4 at 2.88 Å), 5 Pt (1 at 3.14 and 4 at 3.39 Å) and 1 Mg at 3.40 Å"}, "lowest_mixture_of_other_formulas": [{"formula": "Sc3Pt2", "space_group": "P-3m1", "share_of_atoms": 0.5, "formation_energy_eV_per_atom": -1.157, "structure_is_from": "OQMD"}, {"formula": "Sc3Mg2Pt3", "space_group": "P6_3/mcm", "share_of_atoms": 0.4, "formation_energy_eV_per_atom": -1.045, "structure_is_from": "Alexandria"}, {"formula": "ScPt", "space_group": "Cmcm", "share_of_atoms": 0.1, "formation_energy_eV_per_atom": -1.32, "structure_is_from": "OQMD"}], "energy_above_that_mixture_meV_per_atom": 66}, "structure": {"cell": {"a": 3.386, "c": 16.197}, "sites": [["Sc", "1a", 0, 0, 0], ["Sc", "2g", 0, 0, 0.1913], ["Sc", "2g", 0, 0, 0.3813], ["Mg", "1d", 0.5, 0.5, 0.5], ["Pt", "2h", 0.5, 0.5, 0.0958], ["Pt", "2h", 0.5, 0.5, 0.2899]], "relaxed_in": "r²SCAN", "before_relaxation": {"source": "a calculated one from the Alexandria database", "space_group": "P4/mmm", "cell": {"a": 3.296, "c": 17.522}, "sites": [["Sc", "1a", 0, 0, 0], ["Sc", "2g", 0, 0, 0.1897], ["Sc", "2g", 0, 0, 0.3768], ["Mg", "1d", 0.5, 0.5, 0.5], ["Pt", "2h", 0.5, 0.5, 0.0967], ["Pt", "2h", 0.5, 0.5, 0.289]]}}, "notes_on_the_results": {"notes": ["The ScPt in the mixture lies 15 meV per atom below a measured form, which is in space group Pm-3m (COD 1523662).", "No lower state came from starting with parallel spins."]}, "run_times": {"relaxation_and_ground_state": ["The learned potential PET-MAD, first guess at the structure, which DFT may not use (10 atoms): 14 s on 4 vCPUs (AMD EPYC).", "Our DFT code, r²SCAN single point, 5 runs (10 atoms): from 11 s (256 k-points, light settings) to 23 s (256 k-points, spin-polarised, light settings) on 4 vCPUs (AMD EPYC), summing to 84 s.", "Our DFT code, r²SCAN relaxation (10 atoms, 256 k-points, 8 steps): 15 s on 16 vCPUs (AMD EPYC).", "Our DFT code, r²SCAN single point with band energies (10 atoms, 256 k-points, bands at 141 k-points): 9 s on 16 vCPUs (AMD EPYC).", "Our DFT code, r²SCAN single point with density of states (10 atoms, 98 k-points, 784-point k-mesh for the density of states): 19 s on 4 vCPUs (AMD EPYC).", "Our DFT code, r²SCAN+SOC single point with density of states (10 atoms, 98 k-points, 784-point k-mesh for the density of states): 22 s on 16 vCPUs (AMD EPYC).", "Together these used 20 vCPU-minutes."]}}